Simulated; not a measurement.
{"formula": "Rb3CePm2S6", "space_group": "C2/m", "property": "refractive index and optical absorption", "method": {"name": "r²SCAN+rVV10 by independent particles, moved to HSE06's gap, without excitons, local fields, phonons or spin–orbit coupling", "program": "our DFT code", "known_error": "We have no test on magnets or with 4f electrons held in the core, and in our tests on 54 other crystals with direct gaps over 1.2 eV, it missed the refractive index measured below the gap by 3% on average."}, "notes": ["Spin–orbit coupling, which is left out, splits a partly filled f shell, and may change the gap and this spectrum markedly.", "The onsets share the error of HSE06's gap. We have no test on such magnets, and in our tests on 44 magnetic insulators of 3d metals HSE06 missed the measured gap by 0.7 eV on average.", "Coordinates of k are in the reciprocal axes of the conventional cell.", "The remaining notes are on the crystal's structure and ground state.", "Pm is calculated as trivalent, with its 4f electrons held in the core, so their moment and levels are left out. Its PAW file is pslibrary's, regenerated with an added f projector that was set by agreement with VASP.", "r²SCAN leaves the 4f electron of trivalent Ce at the Fermi level, which can make an insulator a metal. A partly filled 4f shell has several states in r²SCAN, and a calculation can end in one that is up to 0.1 eV per atom above the lowest.", "Beside the open 4f shell of trivalent Ce, Eu or Yb, the gap in r²SCAN+rVV10 usually opens at the 4f levels, and was 4 to 8 times too narrow in our tests on five oxides.", "r²SCAN+rVV10 can choose the wrong magnetic order, or give one to a crystal that really has none."], "caution": "Some of these results are doubtful; see the notes after them.", "values": {"refractive_index_at_long_wavelengths": 2.0, "electronic_permittivity": 4.0, "refractive_index_at_589_nm": 2.05, "refractive_index_at_589_nm_by_polarisation": {"perpendicular to the ab plane": 1.99, "along b": 2.09, "along a": 2.09}, "birefringence_at_long_wavelengths": 0.085, "birefringence_at_589_nm": 0.098, "abbe_number": 25, "onset_of_direct_absorption_at_1_per_μm_eV": 3.14, "onset_above_band_gap_eV": 0.25, "onset_of_direct_absorption_at_10_per_μm_eV": 5.31, "direct_absorption_at_589_nm_per_μm": 0, "efficiency_of_an_ideal_solar_cell_0.5_μm_thick_by_direct_absorption_percent": 2.9}, "structure": {"cell": {"a": 7.253, "b": 12.563, "c": 7.991, "beta": 107.61}, "sites": [["Rb", "2a", 0, 0, 0], ["Rb", "4g", 0, 0.3337, 0], ["Ce", "2d", 0, 0.5, 0.5], ["Pm", "4h", 0, 0.1666, 0.5], ["S", "4i", 0.2301, 0, 0.699], ["S", "8j", 0.2345, 0.3319, 0.699]], "relaxed_in": "r²SCAN+rVV10", "starting_structure": "a calculated one from the Alexandria database"}, "ground_state": {"method": "r²SCAN+rVV10", "program": "our DFT code", "energy_above_hull_meV_per_atom": 0, "magnetic_order_without_the_4f_moments_of_Pm": "ferromagnetic", "kind_of_order_is_decided_in_this_method": false}, "notes_on_the_results": {"notes": ["Every transition is moved up by 2.18 eV, which makes the least direct gap 2.89 eV, as in HSE06. That is also its band gap.", "The transition across r²SCAN+rVV10's least direct gap, at the zone-boundary point k = (0, 1, 0), is weak: its Kane energy 2|p|²/m is 0.01 eV, as a mean over polarisations. The first transition at that point whose mean Kane energy is 1 eV or more lies 2.36 eV higher.", "Some polarisation reaches 1 per μm at 3.08 eV, but from 3.32 to 5.21 eV none does, and only at 5.23 eV do they all. The first polarisation lies along b and the last perpendicular to the ab plane, 90° apart. In between, the strongest absorption falls back to 0.32 per μm, at 4.65 eV.", "Up to 10 eV, the mean ε₂, smoothed by 0.1 eV, has peaks of 0.16 at 3.2 eV, 5.3 at 6.1 eV and 7.5 at 8.7 eV.", "Sunlight (AM1.5G) offers 2.5 mA/cm² above the band gap of 2.89 eV, of which a film 500 nm thick on a mirror, with no reflection at its front, absorbs 1.2. With only the radiative loss of a perfect absorber with that gap, a film's efficiency would be 2.9%. That is as uncertain as the absorption near the edge.", "The shift exceeds the gap that it corrects, so the strength of the absorption near the edge is uncertain. Where that absorption is strong, the index is uncertain too, even at long wavelengths. In a magnet one shift for all transitions is crude, and those within an ion's own shell, which colour many such crystals, are missing. The 4f electrons of Pm are held in the core, so every transition from or to them is missing, and the real crystal can absorb light below these onsets. r²SCAN+rVV10 misplaces the f levels of Ce, so the transitions from or to them are unreliable.", "A weaker band lies below the main absorption, and the onset at 1 per μm may be either's.", "The remaining notes are on the crystal's structure and ground state.", "The magnetic order is undecided, since the lowest states are too close to rank with confidence. The spins lie 7.3 Å or more apart and hardly couple, so they would be paramagnetic at all but the lowest temperatures."]}, "run_times": {"this_property": ["Our DFT code, HSE06 single point with band energies (12 atoms, 3×3×3 k-mesh, bands at 5 k-points, spin-polarised): 3.3 min on 16 vCPUs (Intel Xeon).", "Our DFT code, r²SCAN+rVV10 single point with independent-particle optics, 2 runs (12 atoms, 108 k-points, spin-polarised): 54 s (1 k-point for the optics, 42 empty bands) and 10 min (84 empty bands, k·p interpolation between the k-points) on 16 vCPUs (Intel Xeon).", "Together these used 3.9 vCPU-hours."]}}